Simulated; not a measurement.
{"formula": "Ti3MnRu2Al3", "space_group": "P-62m", "property": "electric field gradients and quadrupole couplings", "method": {"name": "r²SCAN", "program": "dft", "known_error": "In our tests on 74 crystals, 83 quadrupole couplings of various elements lay typically 10% from the measured ones, and within 25% four times in five, though small ones can be far off."}, "notes": ["The gradients are for atoms at rest. Vzz is the tensor's principal value of largest size. A coupling is the size of eQVzz/h, for the isotope's tabulated quadrupole moment Q (Stone, IAEA, INDC(NDS)-0833, 2021)."], "caution": "Some of these results are doubtful; see the notes after them.", "structure": {"cell": {"a": 7.094, "c": 3.004}, "sites": [["Ti", "3f", 0.2702, 0, 0], ["Mn", "1b", 0, 0, 0.5], ["Ru", "2c", "1/3", "2/3", 0], ["Al", "3g", 0.6221, 0, 0.5]], "relaxed_in": "r²SCAN", "starting_structure": "a calculated one from the Alexandria database"}, "values": {"sites": {"Ti": {"Vzz_1e21_V_per_m2": -1.73, "asymmetry": 0.26, "isotope": "49Ti", "quadrupole_coupling_size_MHz": 10.3, "highest_NQR_line_MHz": 2.19}, "Mn": {"Vzz_1e21_V_per_m2": 6.15, "asymmetry": 0.0, "isotope": "55Mn", "quadrupole_coupling_size_MHz": 49.0, "highest_NQR_line_MHz": 14.7}, "Ru": {"Vzz_1e21_V_per_m2": 0.46, "asymmetry": 0.0, "isotope": "101Ru", "quadrupole_coupling_size_MHz": 5.12, "highest_NQR_line_MHz": 1.54}, "Al": {"Vzz_1e21_V_per_m2": 1.13, "asymmetry": 0.6, "Vzz_axis": "along c", "isotope": "27Al", "quadrupole_coupling_size_MHz": 4.01, "highest_NQR_line_MHz": 1.13}}}, "ground_state": {"method": "r²SCAN", "program": "dft", "energy_above_hull_meV_per_atom": 128, "magnetic_order": "none"}, "notes_on_the_results": {"notes": ["By Löwdin's projections, Al's p orbital along the axis of Vzz holds 0.76 electrons, and the two across it 0.84 each on average. These counts move charge from anions to cations, so they compare only between sites with like neighbours, and to about 0.03 electron. In our tests an imbalance of under 0.2 electron followed the gradient poorly.", "At Ti, Mn and Ru, a coarser mesh of k-points may change the gradient by up to a quarter, or by 0.04 × 10²¹ V/m² where it is small."]}, "run_times": {"this_property": ["r²SCAN single point with electric field gradients (9 atoms, 3,888 k-points): 19 s on 16 vCPUs (AMD EPYC).", "r²SCAN single point with electric field gradients (9 atoms, 1,701 k-points): 34 s on 4 vCPUs (AMD EPYC).", "r²SCAN single point (9 atoms, 784 k-points): 24 s on 4 vCPUs (AMD EPYC).", "Together these used 8.9 vCPU-minutes."]}}